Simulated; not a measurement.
{"formula": "Ca2GaVO6", "space_group": "P2_1/c", "property": "large polarons", "method": {"name": "r²SCAN, by Fröhlich's model and Feynman's solution of it, from the band masses, the Born charges and the vibrations at Γ", "program": "dft", "known_error": "In our tests on six simple semiconductors and halides, the electrons' coupling lay within 20% of the value that follows from measurements in five (listed by Devreese, arXiv:cond-mat/0004497) and was half of it in CuCl (whose measured phonon we took from memory), and holes, edges of d or f bands and compounds of Pb, Bi or Po weren't tested."}, "notes": ["Masses are in electron masses, at the polar phonons' energy from each band edge, and α is the Fröhlich coupling. The model leaves out short-range forces, which can trap a carrier whatever its α.", "Here k is in the reciprocal vectors of the cell that is given.", "The remaining notes are on the crystal's structure and ground state.", "In our tests on thirteen oxides of pentavalent V, the gap in r²SCAN was from 13% narrower than the measured one to 30% wider, and more often wider."], "structure": {"cell": {"a": 5.296, "b": 5.364, "c": 9.187, "beta": 125.14}, "sites": [["Ca", "4e", 0.2575, 0.0406, 0.7494], ["Ga", "2a", 0, 0, 0], ["V", "2d", 0.5, 0, 0.5], ["O", "4e", 0.1854, 0.0148, 0.2564], ["O", "4e", 0.2547, 0.7058, 0.0365], ["O", "4e", 0.3333, 0.2181, 0.0378]], "relaxed_in": "r²SCAN", "starting_structure": "a calculated one from the Alexandria database"}, "values": {"electron_frohlich_coupling": null, "electron_polaron_binding_meV": null, "electron_polaron_mass_m_e": null, "hole_frohlich_coupling": null, "hole_polaron_binding_meV": null, "hole_polaron_mass_m_e": null, "mean_longitudinal_polar_phonon_meV": 80}, "ground_state": {"method": "r²SCAN", "program": "dft", "energy_above_hull_meV_per_atom": 65, "magnetic_order": "none"}, "notes_on_the_results": {"notes": ["ε∞ is 5.79 and ε₀ is 61.9, and 1/ε∞ − 1/ε₀, as a mean over directions, is 0.156. The longitudinal polar modes that screen most lie between 62 and 94 meV.", "Electrons, at Γ: the conductivity mass is 2.5, and α uses ⟨√m⟩² = 2.7. Summed over the polar modes, α is 3.40, and with a mean phonon of 80 meV the length √(ħ/2mω) is 4.2 Å. The polaron is bound by 284 meV, and its mass is 5.5. By direction and band, the masses run from about 1.8 to 6.4 or more, so one mass stands for them only roughly. So heavy a carrier, with so short a length, may really be a small polaron, which this model doesn't describe. None of these numbers for the electrons counts as a value, since in r²SCAN another valley at the zone-boundary point k = (0.5, 0.5, −0.5), or a flat stretch of the band, lies within 0.05 eV of their edge, and the model leaves that out.", "Holes, at a point near k = (0.28, 0.25, −0.23): the conductivity mass is 2.8, and α uses ⟨√m⟩² = 3.0. Summed over the polar modes, α is 3.55, and with a mean phonon of 80 meV the length √(ħ/2mω) is 4.0 Å. The polaron is bound by 297 meV, and its mass is 6.4. So heavy a carrier, with so short a length, may really be a small polaron, which this model doesn't describe. None of these numbers for the holes counts as a value, since in r²SCAN another valley at a point near k = (0.04, 0, −0.51), or a flat stretch of the band, lies within 0.05 eV of their edge, and the model leaves that out."]}, "run_times": {"this_property": ["r²SCAN DFPT Γ-point phonons, permittivity and Born charges with their ground state (20 atoms, 72 k-points, further k-points of its own for the field's response): 87 s on 16 vCPUs (Intel Xeon).", "r²SCAN single point with band energies, 2 runs (20 atoms, 48 k-points): 13 s (bands at 105 k-points) and 23 s (bands at 392 k-points) on 16 vCPUs (Intel Xeon).", "r²SCAN single point with band energies, 6 runs (20 atoms, 48 k-points): from 13 s (bands at 12 k-points) to 23 s (bands at 35 k-points) on 4 vCPUs (Intel Xeon), summing to 1.7 min.", "Together these used 40 vCPU-minutes."]}}